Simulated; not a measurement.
{"formula": "Na9FeMo6O24", "space_group": "R-3", "property": "effective masses", "method": {"name": "r²SCAN+U without spin–orbit coupling or phonons, as the bare bands' conductivity masses, averaged over each edge's carriers at 300 K", "program": "The DFT code and BoltzTraP2 26.3.1"}, "notes": ["A carrier's mass is the harmonic mean over directions.", "The distance to the next band is the least at one k-point, among the states within 0.1 eV of the edge.", "A density-of-states mass is that of one band with both spins which would hold as many carriers.", "The moments are held in their order, which a real crystal may have lost at 300 K. Another order, even of nearly the same energy, can halve or double a heavy mass.", "Values are capped at 50 mₑ. A heavier mass is only rough, and the interpolation's noise can make it far too light.", "These masses can depend strongly on the U, and with the same U two codes differed by a quarter in one of our tests. Real carriers in such a crystal may hop as small polarons, which are left out.", "Coordinates of k are in the reciprocal axes of the conventional cell.", "The remaining notes are on the crystal's structure and ground state.", "In our tests on oxides, the gap in r²SCAN with a U missed measured ones by 0.5 eV on average, and was about as often too wide as too narrow.", "r²SCAN+U can choose the wrong magnetic order, or give one to a crystal that really has none."], "caution": "Some of these results are doubtful; see the notes after them.", "structure": {"cell": {"a": 14.76, "c": 19.106}, "sites": [["Na", "18f", 0.0295, 0.2378, 0.2467], ["Na", "18f", 0.0299, 0.2378, 0.051], ["Na", "18f", 0.0281, 0.2536, 0.451], ["Fe", "6c", 0, 0, 0.257], ["Mo", "18f", 0.0057, 0.1962, 0.6365], ["Mo", "18f", 0.0324, 0.2069, 0.8549], ["O", "18f", -0.0018, 0.4009, 0.4926], ["O", "18f", 0.0244, 0.6411, 0.9876], ["O", "18f", 0.0548, 0.8272, 0.4464], ["O", "18f", 0.0554, 0.9261, 0.3167], ["O", "18f", 0.0754, 0.2076, 0.9406], ["O", "18f", 0.0702, 0.1336, 0.7973], ["O", "18f", 0.0832, 0.5571, 0.2943], ["O", "18f", 0.0886, 0.5623, 0.8122]], "relaxed_in": "r²SCAN+U (U = 2.5 eV on Fe and 2.7 eV on Mo)", "starting_structure": "a calculated one from the Materials Project"}, "values": {"electron_mass_mₑ": "over 50", "electron_masses_by_direction_mₑ": {"in the ab plane": "over 50", "along c": "over 50"}, "electron_density_of_states_mass_mₑ": 18, "effective_density_of_conduction_states_at_300_K_per_cm3": 2e+21, "conduction_bottom_at": "near k = (0, 0, 1.1)", "distance_to_the_next_conduction_band_of_its_spin_eV": 0.0, "distance_to_the_conduction_bottom_of_the_other_spin_eV": 1.38, "hole_mass_mₑ": 19, "hole_masses_by_direction_mₑ": {"in the ab plane": 22, "along c": 14}, "hole_density_of_states_mass_mₑ": 10, "effective_density_of_valence_states_at_300_K_per_cm3": 7.9e+20, "valence_top_at": "near k = (0.22, 0, 0.39)", "distance_to_the_next_valence_band_of_its_spin_eV": 0.0, "distance_to_the_valence_top_of_the_other_spin_eV": 0.23}, "ground_state": {"method": "r²SCAN+U", "program": "dft", "energy_above_hull_meV_per_atom": 19, "magnetic_order": "ferromagnetic", "kind_of_order_is_decided_in_this_method": false}, "notes_on_the_results": {"notes": ["Electrons, whose edge lies at a point near k = (0, 0, 1.1): 410 mₑ in the ab plane and 300 along c, with a harmonic mean of 360. Their density-of-states mass, that of one band with both spins which would hold as many carriers as all their valleys do, is 18.2 mₑ. At the edge's own wavevector, the next band of its spin lies 0.01 eV higher. Among the states within 0.1 eV of the edge, that vertical distance falls to zero. The other spin's edge lies about 1.38 eV higher.", "The interpolation failed our checks on a uniform k-mesh of 54 points, so these masses are from one of 128, with any finer points near the band edges.", "The remaining notes are on the crystal's structure and ground state.", "The magnetic order is undecided, since the lowest states are too close to rank with confidence. The spins lie 9.0 Å or more apart and hardly couple, so they would be paramagnetic at all but the lowest temperatures."], "on_the_method": {"known_error": "We have no test on magnets or on bands as narrow as its electrons' and holes', whose masses depend strongly on the functional and the U, and whose real carriers often hop as small polarons."}}, "run_times": {"this_property": ["r²SCAN+U single point with band energies, 20 runs (80 atoms, 32 k-points, spin-polarised): from 46 s (bands at 12 k-points) to 15 min (bands at 115 k-points) on 16 vCPUs, summing to 92 min.", "BoltzTraP2, band interpolation and Boltzmann transport, 2 runs (80 atoms, 29 bands): 4 s (74 irreducible k-points) and 7 s (293 irreducible k-points) on 4 vCPUs (AMD EPYC).", "Together these used 25 vCPU-hours."]}}